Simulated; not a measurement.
{"stack_from_the_bottom_up": "TaC(001) | Ir(111)", "subject": "The electrical resistance and the adhesion of a clean, sharp join of two conductors, as at the floor of a via in a chip's wiring.", "series": ["Sharp joins with TaC(001) (what changes is the other conductor, and with it the match of the lattices)", "Sharp joins with Ir(111) (what changes is the other conductor, and with it the match of the lattices)"], "method": {"structure": "Plane-wave PAW r²SCAN in our DFT code, at 0 K, with a smooth cutoff centred on 570 eV and no spin–orbit coupling. The slab has 170 atoms and 98 Å², with vacuum beyond it and a dipole correction. Its crystals share one plane lattice, at which each bulk was relaxed along the normal. Each lead's outer planes keep that bulk's spacing, and the upper ones move as one block. The rest was relaxed with 10 k-points in the plane and 0.2 eV of Gaussian smearing, without spin.", "search": "The learned potentials PET-MAD-XS and PET-MAD proposed forms, in 360 relaxations and short anneals. Those varied each crystal's translation and twin, and the number of each lead's atoms at its face (by whole formula units), which come from or go to its bulk. 2 of 2 independent searches ended within 0.01 J/m² of PET-MAD's lowest. r²SCAN relaxed 6 forms, and the lowest that kept both leads' crystals whole is given, whose start PET-MAD had put 0.06 J/m² over its own. The faces, their terminations and orientation, and the repeat were chosen, and not searched. The interfaces were kept sharp, so mixing and reaction weren't tried.", "resistance": "Landauer transmission at zero bias between two semi-infinite perfect crystals, from plane-wave PAW DFT in our DFT code, in r²SCAN, PBEsol, LAK (the meta-GGA of Lebeda, Aschebrock and Kümmel) and PBEsol+SOC (with spin–orbit coupling), all on one structure. The junction's potential comes from a slab of 345 atoms, with about 15 Å or more of each crystal, k-points that span 38 Å or more, a Gaussian smearing of 0.1 eV and no search for lower electronic states. Each crystal's potential comes from a bulk run of its own. The plane waves fade out smoothly around 570 eV in r²SCAN, 390 eV in PBEsol, 570 eV in LAK and 390 eV in PBEsol+SOC. The conductance per area, G, is averaged over the electrons' energies at 300 K, with the atoms at rest, and is summed over 52 inequivalent k-points in r²SCAN, on a fixed mesh of 10×10. With G₁ and G₂ the perfect crystals' ballistic conductances, the specific resistance is 1/G − (1/G₁ + 1/G₂)/2, a formula that takes the arriving electrons' directions to be randomised. 1 fΩ m² is 10⁻¹⁵ Ω m².", "adhesion": "The work of adhesion parts two materials. A bare lead is left with a perfect, pure face, for which any atoms come from or go to its bulk. Each half keeps the stack's plane lattice, and was shaken and relaxed by r²SCAN, with no search for reconstructions. The energies are single points with 18 k-points and 0.15 eV of smearing, extrapolated to none, each with a search for lower electronic states, which tries other magnetic orders in r²SCAN only. PBEsol and RPBE use r²SCAN's structures, scaled evenly to their own mean volume of the two leads."}, "checks_and_errors": {"resistance": "This method missed its lab check. On sharp joins of 27 pairs of elemental metals, the main method differed from the resistances measured in cold, mostly sputtered multilayers by a factor of 1.8 on average, with 16 too high, and several off by over threefold. A magnet counted by a quarter of the sum of its two spins' resistances. Without the 4 pairs that mix most in those samples the mean factor was 1.6. Where two pairs' measurements differ by over 75%, it ordered them rightly 83% of the time. Through a layer of h-BN it was many orders of magnitude under the one measurement, whose transferred sheet may not have been in clean contact. We found no usable measurement for a conducting liner, a residue or a compound's join. As a second code, SIESTA with TBtrans repeated 88 of our smaller junctions in PBEsol, on the same structures and by the same formula. Of those, 53 had a liner or residue, and 81 were drawn at random. It gave no result on 2 more. It hadn't finished 2 more. Our DFT code's whole resistance differed from SIESTA's by a median 1.9%, and by at most 17%.", "adhesion": "Works of adhesion missed our lab check, on 12 similar pairs, nearly all with Cu. Clean cells at 0 K differed from the measurements, most of which were made hot, by 99% of their size on average (10 too high).", "our_tests_of_these_stacks": "In 12 stacks, longer leads with refined k-points moved the resistance by under 4%, but by 9% through graphene. In eight, denser k-points moved the work by under 1%. Relaxing 4 Å more of each lead moved the work by up to 3%, and the resistance by up to 4% in six joins and by 5, 9 and 21% through three crystalline films. In 12 joins drawn at random, a search of twice the effort from another seed found a form over 0.01 J/m² lower once, by 0.02 J/m². Another orientation can change both values far more. ", "limits": "A real join is often rough, mixed or contaminated. A small repeat has no widely spaced misfit dislocations, and fixes the crystals' orientation and strain."}, "layers_in_r²SCAN": {"lower TaC": {"crystal": "rock salt", "surface_cells": 10, "principal_strains_in_the_plane_percent": [0.1, -1.8], "strain_along_the_normal_percent": 0.3}, "upper Ir": {"crystal": "fcc", "surface_cells": 15, "principal_strains_in_the_plane_percent": [1.9, -0.1], "strain_along_the_normal_percent": -0.5, "least_angle_between_its_closest_rows_of_metal_atoms_and_those_of_the_crystal_below_deg": 4}, "atoms_added_to_the_lower_and_the_upper_lead's_perfect_face": [0, -5]}, "resistance": {"by_method": {"r²SCAN": {"specific_resistance_fOhm_m2": 1.64, "conductance_per_fOhm_m2": 0.4092, "perfect_crystal's_ballistic_conductance_per_fOhm_m2": {"lower TaC": 0.936, "upper Ir": 1.87}, "percent_of_channels_reflected": {"lower TaC": 56.3, "upper Ir": 78.1}, "percent_that_must_reflect_for_want_of_a_channel_at_the_same_wavevector_of_this_cell": {"lower TaC": 0.0, "upper Ir": 50.0}, "change_in_the_resistance_on_every_other_k_point_percent": 1.1}, "PBEsol": {"specific_resistance_fOhm_m2": 1.56, "conductance_per_fOhm_m2": 0.4244, "perfect_crystal's_ballistic_conductance_per_fOhm_m2": {"lower TaC": 0.939, "upper Ir": 1.89}, "percent_of_channels_reflected": {"lower TaC": 54.8, "upper Ir": 77.5}, "percent_that_must_reflect_for_want_of_a_channel_at_the_same_wavevector_of_this_cell": {"lower TaC": 0.0, "upper Ir": 50.0}, "change_in_the_resistance_on_every_other_k_point_percent": 0.2}, "LAK": {"specific_resistance_fOhm_m2": 1.67, "conductance_per_fOhm_m2": 0.4052, "perfect_crystal's_ballistic_conductance_per_fOhm_m2": {"lower TaC": 0.951, "upper Ir": 1.84}, "percent_of_channels_reflected": {"lower TaC": 57.4, "upper Ir": 78.0}, "percent_that_must_reflect_for_want_of_a_channel_at_the_same_wavevector_of_this_cell": {"lower TaC": 0.0, "upper Ir": 48.0}, "change_in_the_resistance_on_every_other_k_point_percent": 1.0}, "PBEsol+SOC": {"specific_resistance_fOhm_m2": 1.57, "conductance_per_fOhm_m2": 0.4194, "perfect_crystal's_ballistic_conductance_per_fOhm_m2": {"lower TaC": 0.937, "upper Ir": 1.78}, "percent_of_channels_reflected": {"lower TaC": 55.2, "upper Ir": 76.4}, "percent_that_must_reflect_for_want_of_a_channel_at_the_same_wavevector_of_this_cell": {"lower TaC": 0.0, "upper Ir": 47.0}, "change_in_the_resistance_on_every_other_k_point_percent": -0.3}}, "range_across_methods_as_percent_of_their_mean": 6.9, "what_it_adds_to_a_via_of_10_by_10_nm_in_r²SCAN_ohm": 16.4, "specific_resistance_if_the_join_scattered_every_electron_at_random_from_r²SCAN's_leads_fOhm_m2": 0.802}, "adhesion": {"lower TaC | upper Ir": {"work_of_adhesion_J_m2": {"r²SCAN": 2.9, "PBEsol": 3.07, "RPBE": 2.29}, "work_functions_of_the_parted_faces_in_r²SCAN_eV": {"lower half": 3.53, "upper half": 5.54}}}, "with_copper_for_comparison": {"TaC(001) | Cu(111)": {"specific_resistance_fOhm_m2": {"r²SCAN": 1.37, "PBEsol": 1.37, "LAK": 1.36, "PBEsol+SOC": 1.38}, "work_of_adhesion_J_m2": {"r²SCAN": 1.91, "PBEsol": 2.16, "RPBE": 1.34}}, "Cu(111) | Ir(111)": {"specific_resistance_fOhm_m2": {"r²SCAN": 0.486, "PBEsol": 0.488, "LAK": 0.503, "PBEsol+SOC": 0.496}, "work_of_adhesion_J_m2": {"r²SCAN": 3.39, "PBEsol": 3.57, "RPBE": 2.62}}}, "bonds_and_charges_in_r²SCAN": {"lower TaC | upper Ir": {"spacing_of_the_two_first_layers_A": 1.93, "their_ranges_of_heights_A": [0.22, 0.09], "pairs_of_the_two_materials": {"C-Ir": {"shortest_A": 2.0, "within_2.6_A": {"per_nm2": 10.2, "mean_A": 2.01}}, "Ta-Ir": {"shortest_A": 2.66, "within_3.43_A": {"per_nm2": 40.9, "mean_A": 2.91}}}, "atoms_at_the_interface": {"lower TaC": {"C": {"atoms": 10, "mean_bader_charge_e": -1.74}, "Ta": {"atoms": 10, "mean_bader_charge_e": 1.97}}, "upper Ir": {"Ir": {"atoms": 10, "mean_bader_charge_e": -0.22}}}}, "the leads' deeper relaxed planes": {"lower TaC": {"C": {"atoms": 20, "mean_bader_charge_e": -1.98}, "Ta": {"atoms": 20, "mean_bader_charge_e": 2.02}}, "upper Ir": {"Ir": {"atoms": 30, "mean_bader_charge_e": -0.02}}}, "net_bader_charge_e_per_nm2": {"lower TaC": 3.0, "upper Ir": -3.0}}, "structure": {"about": "The relaxed slab. Its first 40 atoms and its next 30 are perfect crystal, which the lower and the upper lead continue.", "cell_A": [[9.8899, 0.0, 0.0], [-0.1885, 9.8863, 0.0], [0.0, 0.0, 34.0]], "atoms_A": [["C", 3.824, 6.92, 8.738], ["C", 4.945, 0.0, 8.738], ["C", 5.877, 2.966, 8.738], ["C", 6.81, 5.932, 8.738], ["C", 7.742, 8.898, 8.738], ["C", 8.863, 1.977, 8.738], ["C", -0.094, 4.943, 8.738], ["C", 0.838, 7.909, 8.738], ["C", 1.959, 0.989, 8.738], ["C", 2.892, 3.955, 8.738], ["Ta", 1.865, 5.932, 8.738], ["Ta", 2.797, 8.898, 8.738], ["Ta", 3.918, 1.977, 8.738], ["Ta", 4.851, 4.943, 8.738], ["Ta", 5.783, 7.909, 8.738], ["Ta", 6.904, 0.989, 8.738], ["Ta", 7.837, 3.955, 8.738], ["Ta", 8.769, 6.92, 8.738], ["Ta", 0.0, 0.0, 8.738], ["Ta", 0.932, 2.966, 8.738], ["C", 1.865, 5.932, 6.5], ["C", 2.797, 8.898, 6.5], ["C", 3.918, 1.977, 6.5], ["C", 4.851, 4.943, 6.5], ["C", 5.783, 7.909, 6.5], ["C", 6.904, 0.989, 6.5], ["C", 7.837, 3.955, 6.5], ["C", 8.769, 6.92, 6.5], ["C", 0.0, 0.0, 6.5], ["C", 0.932, 2.966, 6.5], ["Ta", -0.094, 4.943, 6.5], ["Ta", 0.838, 7.909, 6.5], ["Ta", 1.959, 0.989, 6.5], ["Ta", 2.892, 3.955, 6.5], ["Ta", 3.824, 6.92, 6.5], ["Ta", 4.945, 0.0, 6.5], ["Ta", 5.877, 2.966, 6.5], ["Ta", 6.81, 5.932, 6.5], ["Ta", 7.742, 8.898, 6.5], ["Ta", 8.863, 1.977, 6.5], ["Ir", 5.682, 2.994, 23.95], ["Ir", 3.032, 3.653, 23.95], ["Ir", 0.382, 4.312, 23.95], ["Ir", 7.622, 4.971, 23.95], ["Ir", 4.973, 5.63, 23.95], ["Ir", 2.323, 6.289, 23.95], ["Ir", 9.563, 6.948, 23.95], ["Ir", 6.913, 7.607, 23.95], ["Ir", 4.263, 8.267, 23.95], ["Ir", 1.613, 8.926, 23.95], ["Ir", 8.853, 9.585, 23.95], ["Ir", 6.392, 0.358, 23.95], ["Ir", 3.742, 1.017, 23.95], ["Ir", 1.092, 1.676, 23.95], ["Ir", 8.332, 2.335, 23.95], ["Ir", 7.207, 3.439, 26.16], ["Ir", 4.557, 4.098, 26.16], ["Ir", 1.907, 4.757, 26.16], ["Ir", 9.147, 5.416, 26.16], ["Ir", 6.497, 6.075, 26.16], ["Ir", 3.847, 6.734, 26.16], ["Ir", 1.197, 7.393, 26.16], ["Ir", 8.437, 8.052, 26.16], ["Ir", 5.787, 8.711, 26.16], ["Ir", 3.138, 9.37, 26.16], ["Ir", 0.676, 0.143, 26.16], ["Ir", 7.916, 0.802, 26.16], ["Ir", 5.266, 1.461, 26.16], ["Ir", 2.616, 2.121, 26.16], ["Ir", -0.033, 2.78, 26.16], ["C", 9.878, -0.005, 15.368], ["C", 0.938, 2.955, 15.379], ["C", 1.876, 5.915, 15.326], ["C", 2.789, 8.895, 15.3], ["C", 3.923, 1.972, 15.338], ["C", 4.859, 4.937, 15.322], ["C", 5.772, 7.917, 15.294], ["C", 6.888, 0.997, 15.349], ["C", 7.845, 3.958, 15.418], ["C", 8.777, 6.935, 15.346], ["Ta", 7.71, 8.875, 15.444], ["Ta", 8.859, 1.99, 15.517], ["Ta", -0.073, 4.922, 15.462], ["Ta", 0.845, 7.915, 15.438], ["Ta", 1.961, 0.959, 15.495], ["Ta", 2.91, 3.951, 15.452], ["Ta", 3.831, 6.937, 15.366], ["Ta", 4.731, 9.863, 15.432], ["Ta", 5.891, 2.973, 15.496], ["Ta", 6.802, 5.964, 15.408], ["C", 7.743, 8.9, 13.214], ["C", 8.864, 1.981, 13.255], ["C", -0.092, 4.937, 13.23], ["C", 0.835, 7.912, 13.204], ["C", 1.955, 0.989, 13.232], ["C", 2.893, 3.952, 13.22], ["C", 3.823, 6.921, 13.168], ["C", 4.943, 0.004, 13.204], ["C", 5.883, 2.967, 13.241], ["C", 6.814, 5.933, 13.194], ["Ta", 5.784, 7.922, 13.159], ["Ta", 6.905, 1.0, 13.223], ["Ta", 7.847, 3.954, 13.23], ["Ta", 8.771, 6.918, 13.198], ["Ta", -0.01, 0.011, 13.223], ["Ta", 0.932, 2.953, 13.235], ["Ta", 1.861, 5.926, 13.193], ["Ta", 2.788, 8.909, 13.17], ["Ta", 3.917, 1.975, 13.213], ["Ta", 4.865, 4.933, 13.189], ["C", 5.784, 7.909, 10.964], ["C", 6.906, 0.991, 10.987], ["C", 7.837, 3.952, 10.994], ["C", 8.77, 6.919, 10.98], ["C", -0.002, 0.003, 10.988], ["C", 0.931, 2.964, 10.993], ["C", 1.862, 5.93, 10.976], ["C", 2.795, 8.9, 10.969], ["C", 3.917, 1.979, 10.985], ["C", 4.85, 4.941, 10.975], ["Ta", 3.822, 6.917, 10.93], ["Ta", 4.946, 0.01, 10.93], ["Ta", 5.882, 2.963, 10.931], ["Ta", 6.815, 5.925, 10.934], ["Ta", 7.747, 8.905, 10.934], ["Ta", 8.862, 1.979, 10.934], ["Ta", -0.096, 4.937, 10.941], ["Ta", 0.833, 7.909, 10.929], ["Ta", 1.954, 0.994, 10.926], ["Ta", 2.888, 3.949, 10.934], ["Ir", 1.186, 2.84, 17.363], ["Ir", 3.974, 1.883, 17.336], ["Ir", 7.794, 4.483, 17.379], ["Ir", 4.887, 5.203, 17.311], ["Ir", 2.089, 6.044, 17.315], ["Ir", 9.081, 6.959, 17.341], ["Ir", 5.68, 7.751, 17.289], ["Ir", 2.773, 8.651, 17.294], ["Ir", 9.547, 0.05, 17.355], ["Ir", 6.701, 0.892, 17.335], ["Ir", 2.607, 2.107, 19.575], ["Ir", -0.033, 2.768, 19.622], ["Ir", 7.221, 3.389, 19.609], ["Ir", 4.558, 4.018, 19.564], ["Ir", 1.89, 4.69, 19.535], ["Ir", 9.129, 5.403, 19.525], ["Ir", 6.482, 6.023, 19.399], ["Ir", 3.844, 6.705, 19.384], ["Ir", 1.193, 7.37, 19.449], ["Ir", 8.476, 8.082, 19.574], ["Ir", 5.843, 8.762, 19.589], ["Ir", 3.176, 9.42, 19.626], ["Ir", 0.718, 0.123, 19.647], ["Ir", 7.981, 0.789, 19.58], ["Ir", 5.308, 1.442, 19.584], ["Ir", 4.157, 2.548, 21.796], ["Ir", 1.498, 3.212, 21.792], ["Ir", 8.734, 3.873, 21.781], ["Ir", 6.092, 4.53, 21.752], ["Ir", 3.452, 5.188, 21.732], ["Ir", 0.807, 5.836, 21.742], ["Ir", 8.037, 6.5, 21.743], ["Ir", 5.388, 7.157, 21.713], ["Ir", 2.736, 7.814, 21.72], ["Ir", 0.087, 8.47, 21.77], ["Ir", 7.328, 9.138, 21.779], ["Ir", 4.692, 9.799, 21.782], ["Ir", 2.237, 0.589, 21.79], ["Ir", 9.482, 1.237, 21.792], ["Ir", 6.815, 1.883, 21.797]]}, "run_times": ["r²SCAN relaxation of a bulk crystal, in our DFT code (2 atoms): 8 s on 16 vCPUs (Intel Xeon).", "r²SCAN relaxation of a bulk crystal, in our DFT code (1 atoms): 6 s on 8 vCPUs (AMD EPYC).", "r²SCAN relaxation of the bulk crystals on their common plane lattice, in our DFT code (1 atoms): 96 s on 16 vCPUs (Intel Xeon).", "search for the stack's forms with the learned potentials PET-MAD-XS and PET-MAD, 2 runs (175 atoms): 978 to 1,012 s each on 16 vCPUs (AMD EPYC, Intel Xeon).", "r²SCAN relaxation of the stack, in our DFT code, 6 runs (170 to 175 atoms): 38 to 115 s each on one H100.", "r²SCAN single point of a strained bulk crystal, in our DFT code (1 atoms): 55 s on 16 vCPUs (AMD EPYC).", "r²SCAN single point, in our DFT code, in which at least one calculation stopped for want of memory: 699 s on 32 vCPUs (AMD EPYC).", "r²SCAN single point, in our DFT code (170 atoms): 131 s on one H100.", "r²SCAN relaxation of one of the parted halves, in our DFT code, 2 runs (75 to 100 atoms): 160 to 302 s each on 16 vCPUs (AMD EPYC).", "r²SCAN single point, in our DFT code, in which at least one calculation stopped for want of memory: 814 s on 16 vCPUs (AMD EPYC).", "r²SCAN single point, in our DFT code (100 atoms): 771 s on 32 vCPUs (AMD EPYC).", "PBEsol relaxation of a bulk crystal, in our DFT code (2 atoms): 12 s on 16 vCPUs (Intel Xeon).", "PBEsol relaxation of a bulk crystal, in our DFT code (1 atoms): 5 s on 8 vCPUs (AMD EPYC).", "PBEsol single point, in our DFT code, in which at least one calculation stopped for want of memory: 686 s on 16 vCPUs (Intel Xeon).", "PBEsol single point, in our DFT code, 2 runs (100 to 170 atoms): 47 to 84 s each on one H100.", "RPBE relaxation of a bulk crystal, in our DFT code (2 atoms): 11 s on 16 vCPUs (AMD EPYC).", "RPBE relaxation of a bulk crystal, in our DFT code (1 atoms): 5 s on 8 vCPUs (AMD EPYC).", "RPBE single point, in our DFT code, in which at least one calculation stopped for want of memory: 417 s on 16 vCPUs (Intel Xeon).", "RPBE single point, in our DFT code, 2 runs (100 to 170 atoms): 39 to 84 s each on one H100.", "r²SCAN single point, in our DFT code (75 atoms): 2,848 s on 16 vCPUs (Intel Xeon).", "PBEsol single point, in our DFT code (75 atoms): 1,554 s on 16 vCPUs (Intel Xeon).", "RPBE single point, in our DFT code (75 atoms): 1,034 s on 16 vCPUs (AMD EPYC).", "PBEsol single point, in our DFT code, in which at least one calculation stopped for want of memory: 442 s on 32 vCPUs (AMD EPYC).", "RPBE single point, in our DFT code, in which at least one calculation stopped for want of memory: 481 s on 32 vCPUs (Intel Xeon).", "PBEsol single point of a strained bulk crystal, in our DFT code (1 atoms): 81 s on 16 vCPUs (AMD EPYC 9755).", "RPBE single point of a strained bulk crystal, in our DFT code (1 atoms): 91 s on 16 vCPUs (Intel Xeon).", "r²SCAN transmission in our DFT code (345 atoms): 285 s on one H100.", "PBEsol transmission in our DFT code (345 atoms): 189 s on one H100.", "LAK transmission in our DFT code (345 atoms): 282 s on one H100.", "transmission in our DFT code, with no result as it ran out of memory: 394 s on one H100.", "PBEsol+SOC transmission in our DFT code, in which at least one calculation stopped for want of memory: 5 s on 32 vCPUs (Intel Xeon).", "PBEsol+SOC transmission in our DFT code (345 atoms): 1,422 s on one H100."]}